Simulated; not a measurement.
{"formula": "SiP2O7", "space_group": "Pa-3", "property": "the optical frequencies, with the atoms that move in each", "method": {"name": "lattice dynamics at Γ, starting from the crystal as relaxed in PBE+D3", "program": "our DFT code", "run_in": "PBE+D3", "as_run": ["Our DFT code calculated the vibrations at Γ by perturbation theory in PBE+D3, for the relaxed crystal."], "in_general": "The harmonic frequencies at the zone centre of the primitive cell are calculated in the ground state's own method and magnetic order, for a metal or an insulator. They leave out the longitudinal shift, anharmonicity and the rest of the zone, so they can't show that a crystal is stable. Against 15 or more crystals' measurements, r²SCAN's and HSE06's highest frequency was typically 2 or 3% off, more if soft. Our DFT code gives the force constants, or VASP the forces on displaced atoms, from which our own scripts take them. The scripts impose the crystal's symmetry and the acoustic sum rule, and find the modes.", "caveats": ["This is the small average cell, with straight P–O–P links. The real cubic crystal has a cell 27 times as large, in which most are bent."]}, "notes": ["Our DFT code calculated the vibrations at Γ by perturbation theory in PBE+D3, for the relaxed crystal."], "values": {"lowest_optical_vibration_at_Γ_in_cm⁻¹": 90, "highest_vibration_at_Γ_without_the_longitudinal_shift_in_cm⁻¹": 1319}, "structure": {"cell": {"a": 7.692}, "sites": [["Si", "4a", 0, 0, 0], ["P", "8c", 0.3799, 0.3799, 0.3799], ["O", "4b", 0.5, 0.5, 0.5], ["O", "24d", 0.0613, 0.693, 0.3942]], "relaxed_in": "PBE+D3", "starting_structure": "a calculated one from the Materials Project"}, "notes_on_the_results": {"notes": ["Optical vibrations at Γ in cm⁻¹, each with the element that has the largest share of its kinetic energy: 90 (×2, 85% O), 95 (×3, 100% O), 104 (77% O), 108 (×3, 85% O), 132 (×3, 92% O), 175 (67% O), 200 (×3, 71% O), 221 (×3, 94% O), 227 (×2, 86% O), 239 (91% O), 241 (×2, 64% O), 255 (×3, 80% O), 258 (×3, 89% O), 314 (×3, 58% O), 357 (×3, 85% O), 358 (×3, 52% O), 365 (×3, 92% O), 370 (97% O), 383 (×2, 62% O), 386 (×2, 93% O), 387 (×3, 88% O), 413 (×3, 87% O), 416 (50% O), 416 (×2, 91% O), 419 (×3, 54% O), 421 (×3, 80% O), 425 (×3, 68% O), 528 (×2, 58% O), 546 (×3, 68% O), 559 (×3, 50% O), 594 (53% Si), 612 (×3, 51% Si), 635 (×3, 43% Si), 646 (×2, 43% Si), 663 (×3, 40% Si), 679 (79% P), 697 (×3, 72% P), 1004 (82% O), 1007 (×3, 80% O), 1106 (×2, 64% O), 1109 (×3, 62% O), 1156 (×3, 87% O), 1158 (×3, 93% O), 1163 (×3, 67% O), 1165 (96% O), 1168 (×2, 64% O), 1181 (×3, 66% O), 1217 (91% O), 1319 (×3, 69% O). In a polar crystal these are the transverse frequencies.", "Each element's frequency in cm⁻¹, if one of its atoms moved in every primitive cell, all in step, with the other atoms held, as a root mean square over sites and directions: Si 519, P 745 and O 657. The root mean square of all the frequencies at Γ, with the three acoustic ones as zero, is 663 cm⁻¹."]}, "run_times": {"this_calculation": ["Our DFT code, PBE+D3 DFPT Γ-point phonons with their ground state (40 atoms, 3×3×3 k-mesh): 2.2 min on 16 vCPUs (Intel Xeon)."]}}